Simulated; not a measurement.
{"formula": "BaCu2S2", "space_group": "Fddd", "property": "effective masses", "method": {"name": "r²SCAN without spin–orbit coupling or phonons, as the bare bands' conductivity masses, averaged over each edge's carriers at 300 K", "program": "The DFT code and BoltzTraP2 26.3.1", "known_error": "In our tests against HSE06 with spin–orbit coupling, r²SCAN's mean masses were 8% off for the electrons of 12 semiconductors and 13% off for the holes of nine, which were mostly too light."}, "notes": ["A carrier's mass is the harmonic mean over directions.", "The distance to the next band is the least at one k-point, among the states within 0.1 eV of the edge.", "The remaining notes are on the crystal's structure and ground state.", "r²SCAN puts Cu's and Ag's filled d levels too high, so such a compound's gap is typically 0.6 to 1.1 eV too narrow, and can close."], "structure": {"origin_choice": 2, "cell": {"a": 7.398, "b": 10.377, "c": 10.433}, "sites": [["Ba", "8a", 0.125, 0.125, 0.125], ["Cu", "16f", 0.125, 0.5041, 0.125], ["S", "16g", 0.125, 0.125, 0.429]], "relaxed_in": "r²SCAN", "starting_structure": "a calculated one from the Alexandria database"}, "values": {"electron_mass_mₑ": 0.67, "electron_masses_by_direction_mₑ": {"along c": 0.42, "along a": 0.86, "along b": 1.0}, "electron_density_of_states_mass_mₑ": 0.83, "effective_density_of_conduction_states_at_300_K_per_cm3": 1.9e+19, "conduction_bottom_at": "Γ", "distance_to_the_next_conduction_band_eV": 0.0, "hole_mass_mₑ": 0.95, "hole_masses_by_direction_mₑ": {"along a": 0.45, "along c": 1.5, "along b": 3.4}, "hole_density_of_states_mass_mₑ": 1.9, "effective_density_of_valence_states_at_300_K_per_cm3": 6.5e+19, "valence_top_at": "Γ", "distance_to_the_next_valence_band_eV": 0.03}, "ground_state": {"method": "r²SCAN", "program": "dft", "energy_above_hull_meV_per_atom": 57, "magnetic_order": "none"}, "notes_on_the_results": {"notes": ["The remaining notes are on the crystal's structure and ground state.", "The crystal lies 57 meV per atom above another structure of this formula, one from our own calculations in space group P2_1/c.", "Another structure of this formula, a measured one (COD 1521193) in space group Pnma, lies 47 meV per atom below the crystal."]}, "run_times": {"this_property": ["r²SCAN single point with band energies, 2 runs (10 atoms, 45 k-points): 3 s (bands at 1 k-point) and 13 s (bands at 57 k-points) on 4 vCPUs (AMD EPYC).", "r²SCAN single point with band energies, 5 runs (10 atoms, 45 k-points): from 7 s (bands at 240 k-points) to 19 s (bands at 320 k-points) on 16 vCPUs (AMD EPYC), summing to 75 s.", "BoltzTraP2, band interpolation and Boltzmann transport (10 atoms, 6 bands, 797 irreducible k-points): 35 s on 4 vCPUs (AMD EPYC).", "Together these used 23 vCPU-minutes."]}}